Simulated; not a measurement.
{"formula": "C32H40N2O4", "space_group": "P1", "property": "refractive index and optical absorption", "method": {"name": "r²SCAN+rVV10 by independent particles, moved to HSE06's gap, without excitons, local fields, phonons or spin–orbit coupling", "program": "dft", "known_error": "In our tests on three crystals of molecules or rare-gas atoms the refractive index was 6 to 9% too high, partly because their relaxed cells are denser than the measured ones."}, "notes": ["Local fields, which are strong in a molecule or a molecular ion, would lower the index most along its bonds, and can halve the birefringence, though they hardly changed a carbonate's.", "The onsets rest on HSE06's gap, which is too narrow in such crystals, and leave out excitons, which lower a real edge and so take back much of that error, or reverse it. In our two tests, that gap lay 0.3 and 0.4 eV above the measured edge of absorption.", "Coordinates of k are in the reciprocal axes of the conventional cell.", "The remaining notes are on the crystal's structure and ground state.", "In a crystal of molecules, the gap in r²SCAN+rVV10 was typically 35 to 45% narrower than by G₀W₀ in our tests."], "values": {"refractive_index_at_long_wavelengths": 1.73, "electronic_permittivity": 2.99, "refractive_index_at_589_nm": 1.78, "refractive_index_at_589_nm_by_polarisation": {"nearly perpendicular to the ac plane": 1.61, "at 6° from a": 1.76, "nearly perpendicular to the ab plane": 1.94}, "birefringence_at_long_wavelengths": 0.264, "birefringence_at_589_nm": 0.327, "abbe_number": 19, "onset_of_direct_absorption_at_1_per_μm_eV": 3.86, "onset_above_band_gap_eV": 0.01, "onset_of_direct_absorption_at_10_per_μm_eV": 3.86, "direct_absorption_at_589_nm_per_μm": 0, "efficiency_of_an_ideal_solar_cell_0.5_μm_thick_by_direct_absorption_percent": 0.1}, "structure": {"cell": {"a": 7.846, "b": 8.225, "c": 10.41, "alpha": 84.09, "beta": 86.95, "gamma": 76.03}, "sites": [["C", "1a", 0, 0, 0], ["C", "1a", 0.008, 0.5402, 0.7722], ["C", "1a", 0.0154, 0.4484, 0.0086], ["C", "1a", 0.0216, 0.9842, 0.2388], ["C", "1a", 0.0398, 0.0489, 0.6416], ["C", "1a", 0.067, 0.0298, 0.874], ["C", "1a", 0.0921, 0.0128, 0.1062], ["C", "1a", 0.2068, 0.0864, 0.6248], ["C", "1a", 0.2344, 0.0708, 0.8561], ["C", "1a", 0.2571, 0.0543, 0.0886], ["C", "1a", 0.3013, 0.099, 0.7298], ["C", "1a", 0.3266, 0.0815, 0.9672], ["C", "1a", 0.363, 0.6316, 0.1908], ["C", "1a", 0.3808, 0.6942, 0.4646], ["C", "1a", 0.417, 0.5131, 0.4324], ["C", "1a", 0.4359, 0.3217, 0.2569], ["C", "1a", 0.441, 0.6122, 0.0537], ["C", "1a", 0.4618, 0.4928, 0.2866], ["C", "1a", 0.5841, 0.4027, 0.4994], ["C", "1a", 0.6303, 0.7371, 0.8146], ["C", "1a", 0.6395, 0.6019, 0.0445], ["C", "1a", 0.6564, 0.4982, 0.279], ["C", "1a", 0.6859, 0.4214, 0.8553], ["C", "1a", 0.6912, 0.8433, 0.5706], ["C", "1a", 0.7178, 0.5807, 0.905], ["C", "1a", 0.7356, 0.3814, 0.3965], ["C", "1a", 0.7313, 0.748, 0.6895], ["C", "1a", 0.7417, 0.4686, 0.1462], ["C", "1a", 0.9, 0.6514, 0.6707], ["C", "1a", 0.9176, 0.5744, 0.9046], ["C", "1a", 0.9341, 0.4754, 0.1425], ["C", "1a", 0.9724, 0.0221, 0.7638], ["H", "1a", 0.0148, 0.3217, 0.9861], ["H", "1a", 0.0277, 0.4071, 0.7563], ["H", "1a", 0.0617, 0.6245, 0.5018], ["H", "1a", 0.1396, 0.5642, 0.77], ["H", "1a", 0.1534, 0.4548, 0.005], ["H", "1a", 0.2061, 0.0839, 0.4387], ["H", "1a", 0.2228, 0.6331, 0.1925], ["H", "1a", 0.2775, 0.3408, 0.4751], ["H", "1a", 0.2581, 0.7683, 0.4236], ["H", "1a", 0.2959, 0.3239, 0.2613], ["H", "1a", 0.3272, 0.0635, 0.1733], ["H", "1a", 0.3709, 0.6982, 0.5694], ["H", "1a", 0.3734, 0.7534, 0.2186], ["H", "1a", 0.3716, 0.7183, 0.9893], ["H", "1a", 0.4278, 0.1309, 0.7148], ["H", "1a", 0.4155, 0.4992, 0.0195], ["H", "1a", 0.4532, 0.1138, 0.9545], ["H", "1a", 0.4854, 0.2913, 0.1604], ["H", "1a", 0.5021, 0.2186, 0.325], ["H", "1a", 0.4854, 0.7536, 0.4278], ["H", "1a", 0.4948, 0.7349, 0.7964], ["H", "1a", 0.5598, 0.2811, 0.5372], ["H", "1a", 0.546, 0.4336, 0.8422], ["H", "1a", 0.5736, 0.9366, 0.5423], ["H", "1a", 0.6128, 0.4627, 0.5817], ["H", "1a", 0.6207, 0.8497, 0.8655], ["H", "1a", 0.6579, 0.7237, 0.0696], ["H", "1a", 0.6615, 0.6268, 0.296], ["H", "1a", 0.7365, 0.3422, 0.1236], ["H", "1a", 0.7339, 0.31, 0.9219], ["H", "1a", 0.7521, 0.3971, 0.7621], ["H", "1a", 0.7765, 0.2511, 0.3721], ["H", "1a", 0.8521, 0.4135, 0.4298], ["H", "1a", 0.8587, 0.8785, 0.3448], ["H", "1a", 0.8443, 0.9939, 0.777], ["H", "1a", 0.8733, 0.9685, 0.0136], ["H", "1a", 0.9273, 0.7006, 0.9246], ["H", "1a", 0.9427, 0.5985, 0.1703], ["H", "1a", 0.9681, 0.0411, 0.5572], ["H", "1a", 1.0061, 0.3799, 0.2139], ["O", "1a", 0.086, 0.0221, 0.3336], ["O", "1a", 0.2603, 0.4616, 0.4771], ["O", "1a", 0.2765, 0.1135, 0.5045], ["O", "1a", 0.8872, 0.9144, 0.2481], ["N", "1a", 0.8234, 0.8038, 0.4842], ["N", "1a", 0.9496, 0.6867, 0.5474]], "relaxed_in": "r²SCAN+rVV10", "starting_structure": "a measured one from the Crystallography Open Database"}, "ground_state": {"method": "r²SCAN+rVV10", "program": "dft", "energy_above_hull_meV_per_atom": 119, "magnetic_order": "none"}, "notes_on_the_results": {"notes": ["Every transition is moved up by 0.70 eV, which makes the least direct gap 3.86 eV, as in HSE06. That is also its band gap, to within 0.02 eV.", "The transition across r²SCAN+rVV10's least direct gap, at the zone-boundary point k = (0.5, 0.5, 0.5), is allowed: its Kane energy 2|p|²/m is 1.05 eV, as a mean over polarisations.", "Some polarisation reaches 1 per μm at 3.86 eV, and each has done so by 4.36 eV. But they don't all reach it at once until 5.46 eV.", "Up to 11 eV, the mean ε₂, smoothed by 0.1 eV, has 5 peaks, of which the lowest in energy and the most prominent are 4.5 at 4.5 eV, 1.4 at 5.2 eV, 1.0 at 6.3 eV and 1.2 at 7.6 eV.", "The remaining notes are on the crystal's structure and ground state.", "Its volume ends 6% smaller than in the measured structure from which it began. The calculation leaves out thermal and zero-point expansion."]}, "run_times": {"this_property": ["HSE06 single point with band energies (78 atoms, 8 k-points, bands at 4 k-points): 52 s on 32 vCPUs (Intel Xeon).", "r²SCAN+rVV10 single point with independent-particle optics (78 atoms, 32 k-points, 8-point k-mesh for the optics, 271 bands, k·p interpolation between the k-points): 30 s on 16 vCPUs (AMD EPYC).", "r²SCAN+rVV10 single point with independent-particle optics (78 atoms, 32 k-points, 1 k-point for the optics, 104 empty bands): 81 s on 16 vCPUs (Intel Xeon).", "Together these used 57 vCPU-minutes."]}}